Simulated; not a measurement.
{"formula": "Ag3InCl8", "space_group": "C2/m", "property": "Bader charges", "method": {"name": "r²SCAN+rVV10, with Bader's analysis of the density", "program": "our DFT code", "known_error": "In our tests on over 100 crystals, our DFT code's and VASP's mean charges of an element differed by 0.01 e in the median, and by about 0.3 e at most, in perchlorates, where our DFT code's match a calculation with all the electrons."}, "notes": ["Sites are numbered by element in the order of the structure's list, and are given only where an element's atoms differ by 0.05 e or more.", "A Bader charge is not an oxidation state: in a salt it's usually smaller, and in an alloy it also counts how the atoms share the space.", "Our own script averages the atoms' charges, and gives any maximum of the density on a bond between two like atoms of a non-metal or metalloid to those atoms.", "Electrons between the atoms, as in an electride, count as an atom's unless the density has a maximum there.", "The remaining notes are on the crystal's structure and ground state.", "Without a U, r²SCAN+rVV10 can turn an insulating oxide or halide with moments into a metal.", "r²SCAN+rVV10 can give a metal moments that are too large, or that the real one lacks, and can choose the wrong order."], "caution": "The crystal's structure or ground state is in some doubt; see the notes after the results.", "structure": {"cell": {"a": 12.713, "b": 7.337, "c": 6.979, "beta": 117.52}, "sites": [["Ag", "2a", 0, 0, 0], ["Ag", "4f", 0.25, 0.25, 0.5], ["In", "2b", 0, 0.5, 0], ["Cl", "4i", 0.2545, 0, 0.268], ["Cl", "4i", 0.2704, 0, 0.7826], ["Cl", "8j", 0.0096, 0.2534, 0.7593]], "relaxed_in": "r²SCAN+rVV10", "starting_structure": "a calculated one from the Alexandria database"}, "values": {"mean_charges_e": {"Ag": 0.78, "In": 1.73, "Cl": -0.51}, "charges_of_unlike_sites_e": {"Cl1": -0.45, "Cl2": -0.51, "Cl3": -0.54}, "mean_basin_volumes_Å3": {"Ag": 17.6, "In": 13.6, "Cl": 27.7}}, "ground_state": {"method": "r²SCAN+rVV10", "program": "our DFT code", "energy_above_hull_meV_per_atom": 27, "magnetic_order": "ferrimagnetic", "kind_of_order_is_decided_in_this_method": false}, "notes_on_the_results": {"notes": ["The remaining notes are on the crystal's structure and ground state.", "The magnetic order is undecided, since the lowest states are too close to rank with confidence."]}, "run_times": {"this_property": ["Our DFT code, r²SCAN+rVV10 single point with Bader charges (12 atoms, 384 k-points, spin-polarised): 80 s on 16 vCPUs (Intel Xeon)."]}}